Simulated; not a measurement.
{"formula": "Fe5Ni6Cu", "space_group": "Cmmm", "property": "Bader charges", "method": {"name": "r²SCAN, with Bader's analysis of the density", "program": "our DFT code", "known_error": "In our tests on over 100 crystals, our DFT code's and VASP's mean charges of an element differed by 0.01 e in the median, and by about 0.3 e at most, in perchlorates, where our DFT code's match a calculation with all the electrons."}, "notes": ["Sites are numbered by element in the order of the structure's list, and are given only where an element's atoms differ by 0.05 e or more.", "A Bader charge is not an oxidation state: in a salt it's usually smaller, and in an alloy it also counts how the atoms share the space.", "Our own script averages the atoms' charges, and gives any maximum of the density on a bond between two like atoms of a non-metal or metalloid to those atoms.", "Electrons between the atoms, as in an electride, count as an atom's unless the density has a maximum there.", "The remaining notes are on the crystal's structure and ground state.", "r²SCAN puts the magnetic metals Cr, Fe and Co too low in energy beside many of their compounds, so one that has been made can seem unstable, most of all where that element is among its competing phases.", "r²SCAN can give a metal moments that are too large, or that the real one lacks, and can choose the wrong order."], "structure": {"cell": {"a": 3.586, "b": 10.813, "c": 6.922}, "sites": [["Fe", "2a", 0, 0, 0], ["Fe", "4i", 0, 0.3308, 0], ["Fe", "4j", 0, 0.3383, 0.5], ["Ni", "4l", 0, 0.5, 0.2498], ["Ni", "8n", 0, 0.1677, 0.2556], ["Cu", "2d", 0, 0, 0.5]], "relaxed_in": "r²SCAN", "starting_structure": "a calculated one from the Alexandria database"}, "values": {"mean_charges_e": {"Fe": 0.37, "Ni": -0.29, "Cu": -0.11}, "charges_of_unlike_sites_e": {"Fe1": 0.34, "Fe2": 0.33, "Fe3": 0.43}, "mean_basin_volumes_Å3": {"Fe": 10.7, "Ni": 11.7, "Cu": 10.9}}, "ground_state": {"method": "r²SCAN", "program": "our DFT code", "energy_above_hull_meV_per_atom": 30, "magnetic_order": "ferromagnetic"}, "run_times": {"this_property": ["Our DFT code, r²SCAN single point with Bader charges (12 atoms, 750 k-points, spin-polarised): 94 s on 16 vCPUs (AMD EPYC)."]}}